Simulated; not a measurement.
{"formula": "SrPtP", "space_group": "P2_13", "property": "relaxed structure and formation energy", "method": {"name": "r²SCAN", "program": "our DFT code", "known_error": "On compounds other than oxides and halides in our tests, it missed measured formation enthalpies by 0.06 eV per atom and volumes by 1.6% on average. Its competing phases and elements may have used one too. Put on one zero, their energies agreed within 0.13 meV per atom in nine of ten, but about one magnetic run in fifty ended in another state."}, "notes": ["A learned potential took the relaxation's first steps, and DFT finished it. No distortion of lower symmetry was looked for, except any that an order of spins or orbitals brings, so the crystal may be unstable against one.", "The values with spin–orbit coupling rest on a further run, with no atom moved. All the others leave it out. In our tests on six compounds, our DFT code and VASP differed by 0.01 eV per atom on average in the coupling's effect on the formation energy.", "The hull is built from a list of measured and predicted phases of these elements, in the same method. Most of those were relaxed by a learned potential and then loosely by DFT, which in a few left the potential's cell as it was.", "In our tests the cohesive energies of 22 transition metals missed by 0.4 eV per atom on average, and a compound carries its elements' errors in proportion.", "The states at the Fermi level are averaged over about 0.1 eV.", "The formation energy is relative to fcc Sr (ferromagnetic in r²SCAN, unlike the real metal; the moments lower that metal by about 8 meV per Sr atom), fcc Pt and black P (measured enthalpies usually start from red P or else from white P, which lies higher)."], "structure": {"cell": {"a": 6.398}, "sites": [["Sr", "4a", 0.1031, 0.1031, 0.1031], ["Pt", "4a", 0.4076, 0.4076, 0.4076], ["P", "4a", 0.8239, 0.8239, 0.8239]], "relaxed_in": "r²SCAN", "before_relaxation": {"source": "a calculated one from the Open Quantum Materials Database", "space_group": "P2_13", "cell": {"a": 6.432}, "sites": [["Sr", "4a", 0.1015, 0.1015, 0.1015], ["Pt", "4a", 0.4079, 0.4079, 0.4079], ["P", "4a", 0.8228, 0.8228, 0.8228]]}}, "values": {"formation_energy_eV_per_atom": -1.261, "energy_above_hull_meV_per_atom": 0, "cohesive_energy_eV_per_atom": 4.88, "band_gap_eV": 0.0, "states_at_fermi_level_per_eV_per_atom": 0.23, "unenhanced_sommerfeld_coefficient_mJ_per_K2_per_mol_of_atoms": 0.53, "density_g_per_cm3": 7.96, "volume_Å3_per_atom": 21.82, "magnetic_order": "none", "formation_energy_with_spin_orbit_eV_per_atom": -1.244, "band_gap_with_spin_orbit_eV": 0.0, "states_at_fermi_level_with_spin_orbit_per_eV_per_atom": 0.2, "dimensions_of_bonding": 3, "is_polar": false, "nearest_neighbours_Å": {"Pt–P": 2.33, "Sr–P": 3.09}, "neighbours": {"Sr": "4 P (1 at 3.09 and 3 at 3.11 Å) [SrP₄, all to one side, with angles of 81 and 118°]", "Pt": "3 P at 2.33 Å [PtP₃ trigonal plane]", "P": "3 Pt at 2.33 Å and 4 Sr (1 at 3.09 and 3 at 3.11 Å)"}, "shortest_distances_of_other_pairs_Å": {"Sr–Pt": 3.37, "Sr–Sr": 3.94, "Pt–Pt": 3.96}, "lowest_mixture_of_other_formulas": [{"formula": "Sr4Pt5P5", "space_group": "Cmcm", "share_of_atoms": 0.737, "formation_energy_eV_per_atom": -1.137, "structure_is_by_analogy": true}, {"formula": "Sr5P4", "space_group": "Cmce", "share_of_atoms": 0.158, "formation_energy_eV_per_atom": -1.285, "structure_is_by_analogy": true}, {"formula": "SrPt2", "space_group": "Fd-3m", "share_of_atoms": 0.105, "formation_energy_eV_per_atom": -0.946, "structure_is_from": "the Materials Project"}], "energy_above_that_mixture_meV_per_atom": -121}, "notes_on_the_results": {"notes": ["Through its 4 P, Sr shares edges with 3 Pt, and corners with 12 Sr (Sr–P–Sr 79 to 133°) and 6 Pt. Through its 3 P, Pt shares edges with 3 Sr, and corners with 6 Sr and 6 Pt (Pt–P–Pt 116°).", "Another structure of this formula, one from the Materials Project in space group P-6m2, lies 16 meV per atom above the crystal.", "The relaxed crystal is itself among the listed phases, one built by analogy with a form of BaPtP.", "No lower state came from starting with parallel spins.", "It has no gap, as the valence and conduction bands overlap, by at least 0.42 eV.", "With spin–orbit coupling it has no gap, as the valence and conduction bands overlap by at least 0.28 eV. Without it there is none, as they overlap by at least 0.42 eV. The two overlaps come from different k-points, so a change in them needn't all be the coupling's."]}, "run_times": {"relaxation_and_ground_state": ["The learned potential PET-MAD, first guess at the structure, which DFT may not use (12 atoms): 11 s on 4 vCPUs (Intel Xeon).", "Our DFT code, r²SCAN single point, 5 runs (12 atoms): from 11 s (128 k-points, light settings) to 20 s (432 k-points) on 4 vCPUs (AMD EPYC), summing to 73 s.", "Our DFT code, r²SCAN relaxation (12 atoms, 128 k-points, 4 steps): 20 s on 4 vCPUs (AMD EPYC).", "Our DFT code, r²SCAN single point with band energies, 2 runs (12 atoms, 250 k-points): 12 s (bands at 60 k-points) and 21 s (bands at 195 k-points) on 16 vCPUs (AMD EPYC).", "Our DFT code, r²SCAN single point with band energies (12 atoms, 250 k-points, bands at 12 k-points): 24 s on 4 vCPUs (AMD EPYC).", "Our DFT code, r²SCAN single point with density of states (12 atoms, 5×5×5 k-mesh, 10×10×10 k-mesh for the density of states): 13 s on 16 vCPUs (AMD EPYC).", "Our DFT code, r²SCAN+SOC single point with density of states (12 atoms, 5×5×5 k-mesh, 10×10×10 k-mesh for the density of states): 41 s on 16 vCPUs (AMD EPYC).", "Our DFT code, r²SCAN+SOC single point with band energies (12 atoms, 5×5×5 k-mesh, bands at 9 k-points): 16 s on 16 vCPUs (AMD EPYC).", "Together these used 36 vCPU-minutes."]}}